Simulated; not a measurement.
{"formula": "Zn4SeS3", "space_group": "P-43m", "property": "a dopant's or impurity's charge states, levels and formation energy", "of": {"defect": "W on Zn's site"}, "series": ["Guests on Zn's site in Zn4SeS3 (P-43m)", "W on Zn's site in different crystals"], "results": {"r²SCAN": {"method": {"name": "r²SCAN supercell at one k-point, searched from several starting structures in PBEsol, corrected for its size, and set against HSE06's band edges, with the energies of the states that are stable or nearly so from a larger supercell of 96 atoms", "program": "VASP 6.6.1 for the supercells and the alignment of the band edges, and our DFT code for the host's permittivities, gap in HSE06 and competing phases, with our own scripts for the search, the relaxations and the size correction", "known_error": "As it's run here, against 33 measured levels of 4d and 5d metals on a site (21 in Si or Ge), this method was 0.18 eV off on average, or 14% of the gap (35% at worst), and mostly too high, where guessing mid-gap is 26% off. Any that it didn't find in the gap (5) count as at its edge. That passed our mark. The tests of the method as it's run here weren't blind: the calculation, and our rules for which values count, were refined after results on those cases had been seen, though nothing was fitted to them. Formation energies were checked only for 8 interstitial 3d metals in Si, and were 0.43 eV (16%) from measured ones on average, and mostly too low.", "formation_energies": "They are VASP's, all lowered by 0.10 eV, which is our DFT code's difference from it on single points at a charge of +2, each with its own elements. That is because VASP's PAW files here are lighter."}, "values": {"host_band_gap_in_HSE06_eV": 3.03, "stable_charges": [2, 1, 0, -1], "transition_levels": [{"charges": "+2/+1", "above_valence_band_eV": 1.55, "below_conduction_band_eV": 1.49}, {"charges": "+1/0", "above_valence_band_eV": 2.21, "below_conduction_band_eV": 0.82}, {"charges": "0/-1", "above_valence_band_eV": 2.71, "below_conduction_band_eV": 0.33}], "formation_energy_with_fermi_level_at_valence_band_top_eV": {"+4": 0.8, "+3": 0.42, "+2": 0.41, "+1": 1.96, "0": 4.17, "-1": 6.88, "-2": 10.05}, "formation_energy_with_fermi_level_in_mid_gap_eV": 3.45, "growth_for_these_energies": {"favours_the_defect": "most", "chemical_potentials_from_elements_at_0_K_eV": {"W": 0.0, "Zn": -0.61}, "in_equilibrium_with": ["the phases into which the crystal would decompose, in its place", "elemental W", "solid WS₂ from the Materials Project", "solid ZnS from the Materials Project"]}, "unpaired_electrons": {"+2": 2, "+1": null, "0": 0, "-1": null}}, "bader_charges": {"method": "Bader's partition of r²SCAN's density in our DFT code, on VASP's structures and spins, in units of e. They are usually much smaller than formal charges.", "by_the_cell's_charge": {"+2": {"guest": 1.57, "atom_that_it_replaces": 0.93, "nearest_neighbours": [{"element": "Se", "count": 1, "mean_charge": -0.74, "in_the_perfect_crystal": -0.84}, {"element": "S", "count": 3, "mean_charge": -0.9, "in_the_perfect_crystal": -0.97}]}, "+1": {"guest": 1.36, "atom_that_it_replaces": 0.93, "nearest_neighbours": [{"element": "Se", "count": 1, "mean_charge": -0.78, "in_the_perfect_crystal": -0.84}, {"element": "S", "count": 3, "mean_charge": -0.96, "in_the_perfect_crystal": -0.97}]}, "0": {"guest": 1.11, "atom_that_it_replaces": 0.93, "nearest_neighbours": [{"element": "Se", "count": 1, "mean_charge": -0.82, "in_the_perfect_crystal": -0.84}, {"element": "S", "count": 3, "mean_charge": -0.97, "in_the_perfect_crystal": -0.97}]}, "−1": {"guest": 1.02, "atom_that_it_replaces": 0.93, "nearest_neighbours": [{"element": "Zn", "count": 2, "mean_charge": 0.73, "in_the_perfect_crystal": 0.94}, {"element": "Se", "count": 1, "mean_charge": -0.87, "in_the_perfect_crystal": -0.84}, {"element": "S", "count": 3, "mean_charge": -1.0, "in_the_perfect_crystal": -0.97}]}}}, "second_code": {"method": "Our DFT code repeated the stable states in r²SCAN as single points on VASP's structures and spins, with its own PAW files and its own energies of the elements. It then searched each for a lower electronic state, with the spin free and the atoms held. The structures, the band edges, any change in a larger supercell and any hydrogen-like estimate are taken from the first calculation, so those aren't checked.", "levels_above_valence_band": {"(+2/+1)": {"VASP_eV": 1.55, "dft_eV": 1.55, "difference_as_percent_of_the_gap": 0.3}, "(+1/0)": {"VASP_eV": 2.21, "dft_eV": 2.27, "difference_as_percent_of_the_gap": 2.0}, "(0/−1)": {"VASP_eV": 2.71, "dft_eV": 2.67, "difference_as_percent_of_the_gap": -1.2}}, "formation_energy_from_the_elements_in_mid_gap": {"VASP_eV": 4.16, "dft_eV": 4.06, "difference_as_percent": -2.4}, "search_by_charge": {"+2": "It found no state more than 0.05 eV lower.", "+1": "It found no state more than 0.05 eV lower.", "0": "It found no state more than 0.05 eV lower.", "−1": "It found no state more than 0.05 eV lower."}}}, "HSE06": {"method": {"name": "HSE06 supercell at one k-point, with the atoms relaxed from where r²SCAN left them after a search in PBEsol, and corrected for its size, with r²SCAN's changes of energy in a larger supercell of 96 atoms", "program": "Our DFT code, after the semilocal runs in VASP 6.6.1, with our own scripts for the search, the relaxations and the size correction", "known_error": "As it's run here, against 33 measured levels of 4d and 5d metals on a site (21 in Si or Ge), this method was 0.12 eV off on average, or 10% of the gap (32% at worst), and mostly too high, where guessing mid-gap is 26% off. Any that it didn't find in the gap (6) count as at its edge. That passed our mark. The tests of the method as it's run here weren't blind: the calculation, and our rules for which values count, were refined after results on those cases had been seen, though nothing was fitted to them."}, "values": {"host_band_gap_eV": 3.03, "stable_charges": [2, 1, 0, -1], "transition_levels": [{"charges": "+2/+1", "above_valence_band_eV": 1.43, "below_conduction_band_eV": 1.6}, {"charges": "+1/0", "above_valence_band_eV": 2.06, "below_conduction_band_eV": 0.97}, {"charges": "0/-1", "above_valence_band_eV": 2.96, "below_conduction_band_eV": 0.08}], "capture_of_a_carrier": {"charge_before": 2, "captures": "electron", "zero_phonon_line_eV": 1.6, "relaxation_energy_eV": 0.44, "mean_phonon_energy_meV": 32, "huang_rhys_factor": 13.5, "classical_barrier_to_nonradiative_capture_eV": 0.77, "emission_peak_if_radiative_eV": 1.16, "emission_width_at_300_K_eV": 0.38}}}, "DD-RSH-CAM": {"method": {"name": "DD-RSH-CAM supercell at one k-point, with the atoms relaxed from where r²SCAN left them after a search in PBEsol, and corrected for its size, with r²SCAN's changes of energy in a larger supercell of 96 atoms", "program": "Our DFT code, after the semilocal runs in VASP 6.6.1, with our own scripts for the search, the relaxations and the size correction", "known_error": "As it's run here, against 31 measured levels of 4d and 5d metals on a site (21 in Si or Ge), this method was 0.17 eV off on average, or 13% of the gap (32% at worst), and mostly too high, where guessing mid-gap is 25% off. Any that it didn't find in the gap (6) count as at its edge. That passed our mark. It gave no value for 2 more. The tests of the method as it's run here weren't blind: the calculation, and our rules for which values count, were refined after results on those cases had been seen, though nothing was fitted to them."}, "values": {"host_band_gap_eV": 3.71, "stable_charges": [3, 2, 1, 0, -1, -2], "transition_levels": [{"charges": "+3/+2", "above_valence_band_eV": 0.03, "below_conduction_band_eV": 3.67}, {"charges": "+2/+1", "above_valence_band_eV": 1.72, "below_conduction_band_eV": 1.99}, {"charges": "+1/0", "above_valence_band_eV": 2.42, "below_conduction_band_eV": 1.29}, {"charges": "0/-1", "above_valence_band_eV": 3.38, "below_conduction_band_eV": 0.32}, {"charges": "-1/-2", "above_valence_band_eV": 3.7, "below_conduction_band_eV": 0.0}], "capture_of_a_carrier": {"charge_before": 2, "captures": "electron", "zero_phonon_line_eV": 1.99, "relaxation_energy_eV": 0.46, "mean_phonon_energy_meV": 33, "huang_rhys_factor": 14.2, "classical_barrier_to_nonradiative_capture_eV": 1.26, "emission_peak_if_radiative_eV": 1.53, "emission_width_at_300_K_eV": 0.39}}}}, "formation_energy_from_the_elements_in_mid_gap": {"about": "The guest comes from its element at 0 K, and any atom that it replaces returns to its own, so no compound limits their chemical potentials. The Fermi level is in the middle of HSE06's gap, and each method has its own lowest charge there. The elements have r²SCAN's structures and magnetic orders in each method, but for weak moments and moves worth under 0.05 eV, and any change that r²SCAN found in a larger supercell is added in each. Unless it's noted otherwise, the r²SCAN and rev-vdW-DF2 values are VASP's, shifted by our DFT code's difference from it on single points in r²SCAN. The HSE06 value comes from the same code and supercells as its levels, with no dispersion forces. The rev-vdW-DF2 value comes from single points in VASP on r²SCAN's structures and spins, at each charge within 0.5 eV of the lowest in r²SCAN. HSE06's and rev-vdW-DF2's formation energies haven't been checked against measurements. The charge in mid-gap is +2 in r²SCAN, +1 in HSE06, +2 in rev-vdW-DF2. HSE06's value rests on elemental W, and a hybrid is poorly suited to a metal with partly filled d bands.", "r²SCAN": {"program": "VASP, shifted towards our DFT code", "charge": 2, "energy_eV": 4.06}, "HSE06": {"program": "our DFT code", "charge": 1, "energy_eV": 4.15, "by_charge_with_fermi_level_at_valence_band_top_eV": {"+2": 1.2, "+1": 2.63, "0": 4.7, "−1": 7.65}}, "rev-vdW-DF2": {"program": "VASP, shifted towards our DFT code", "charge": 2, "energy_eV": 4.2}, "agreement": {"on_the_sign": "they agree", "spread_eV": 0.14, "spread_as_percent_of_the_mean_size": 3}}, "explaining_quantities": {"about": "These are for the first supercell, and the charges that came out stable, except those whose energy is only an estimate. Each functional relaxes from the last one's structure, and stops once it's predicted to gain under 8 meV more (16 in r²SCAN, after its first step), so distances may be a few hundredths of an Å off its own minimum, or still the last one's. One k-point can split bonds that should be equal, by as much as 6% for a soft centre in a narrow gap, and so a splitting of that size doesn't show a real distortion. A guest's move off its site may be false too. Orbitals are Kohn–Sham ones at the supercell's one k-point, which misses the band edges, and count from that functional's own valence-band top with no correction for the cell's charge, so they aren't transition levels. The nearest atoms needn't all be bonded.", "host_band_edges_on_r²SCAN's_structure_with_the_mean_potentials_aligned": {"r²SCAN": {"valence_band_top_eV": 0.0, "conduction_band_bottom_eV": 2.4}, "HSE06": {"valence_band_top_eV": -0.42, "conduction_band_bottom_eV": 2.62}}, "host_static_permittivity_in_r²SCAN_principal_values": [8.8, 8.8, 8.8], "r²SCAN": {"moments_and_shares": "within VASP's atomic spheres", "nearest_atoms_of_the_replaced_atom_Å": {"S": [2.34, 2.34, 2.34], "Se": [2.42]}, "by_charge": {"+2": {"nearest_atoms_Å": {"S": [2.33, 2.33, 2.33], "Se": [2.43]}, "guest_off_its_site_Å": 0.01, "largest_move_of_a_host_atom_Å": 0.12, "the_cell's_moment_μB": 2, "moment_on_the_guest_μB": 1.57, "highest_filled_orbital": {"eV": 0.1, "percent_on_the_guest": 60}, "lowest_empty_orbital": {"eV": 1.66, "percent_on_the_guest": 77}}, "+1": {"is_settled": false, "nearest_atoms_Å": {"S": [2.37, 2.39, 2.4], "Se": [2.5]}, "guest_off_its_site_Å": 0.19, "largest_move_of_a_host_atom_Å": 0.22, "the_cell's_moment_μB": 3, "moment_on_the_guest_μB": 2.28, "highest_filled_orbital": {"eV": 1.31, "percent_on_the_guest": 67}, "lowest_empty_orbital": {"eV": 2.03, "percent_on_the_guest": 67}}, "0": {"nearest_atoms_Å": {"S": [2.36, 2.36, 2.36], "Se": [2.47]}, "guest_off_its_site_Å": 0.01, "largest_move_of_a_host_atom_Å": 0.03, "the_cell's_moment_μB": 0, "highest_filled_orbital": {"eV": 2.01, "percent_on_the_guest": 79}, "lowest_empty_orbital": {"eV": 2.98, "percent_on_the_guest": 64}}, "-1": {"is_settled": false, "nearest_atoms_Å": {"S": [2.38, 2.41, 2.41], "Zn": [2.72, 2.78], "Se": [2.73]}, "guest_off_its_site_Å": 0.5, "largest_move_of_a_host_atom_Å": 0.72, "the_cell's_moment_μB": 3, "moment_on_the_guest_μB": 2.3, "highest_filled_orbital": {"eV": 1.31, "percent_on_the_guest": 27}, "lowest_empty_orbital": {"eV": 2.26, "percent_on_the_guest": 69}}}}, "HSE06": {"moments_and_shares": "Hirshfeld's and Voronoi's, in our DFT code", "nearest_atoms_of_the_replaced_atom_Å": {"S": [2.34, 2.34, 2.34], "Se": [2.42]}, "by_charge": {"+2": {"nearest_atoms_Å": {"S": [2.31, 2.31, 2.31], "Se": [2.42]}, "guest_off_its_site_Å": 0.03, "largest_move_of_a_host_atom_Å": 0.11, "the_cell's_moment_μB": 2, "moment_on_the_guest_μB": 1.47, "highest_filled_orbital": {"eV": 0.08, "percent_on_the_guest": 42}, "lowest_empty_orbital": {"eV": 2.39, "percent_on_the_guest": 56}}, "+1": {"nearest_atoms_Å": {"S": [2.35, 2.37, 2.38], "Se": [2.48]}, "guest_off_its_site_Å": 0.21, "largest_move_of_a_host_atom_Å": 0.21, "the_cell's_moment_μB": 3, "moment_on_the_guest_μB": 2.21, "highest_filled_orbital": {"eV": 1.32, "percent_on_the_guest": 48}, "lowest_empty_orbital": {"eV": 2.74, "percent_on_the_guest": 48}}, "0": {"nearest_atoms_Å": {"S": [2.37, 2.41, 2.4], "Se": [2.66]}, "guest_off_its_site_Å": 0.41, "largest_move_of_a_host_atom_Å": 0.31, "the_cell's_moment_μB": 4, "moment_on_the_guest_μB": 2.85, "highest_filled_orbital": {"eV": 1.79, "percent_on_the_guest": 45}, "lowest_empty_orbital": {"eV": 3.08, "percent_on_the_guest": 50}}, "-1": {"nearest_atoms_Å": {"S": [2.37, 2.41, 2.41], "Se": [2.7], "Zn": [2.76, 2.81]}, "guest_off_its_site_Å": 0.48, "largest_move_of_a_host_atom_Å": 0.71, "the_cell's_moment_μB": 3, "moment_on_the_guest_μB": 2.27, "highest_filled_orbital": {"eV": 1.6, "percent_on_the_guest": 18}, "lowest_empty_orbital": {"eV": 3.04, "percent_on_the_guest": 48}}}}, "DD-RSH-CAM": {"moments_and_shares": "Hirshfeld's and Voronoi's, in our DFT code", "nearest_atoms_of_the_replaced_atom_Å": {"S": [2.34, 2.34, 2.34], "Se": [2.42]}, "by_charge": {"+3": {"nearest_atoms_Å": {"S": [2.24, 2.25, 2.25], "Se": [2.37]}, "guest_off_its_site_Å": 0.03, "largest_move_of_a_host_atom_Å": 0.2, "the_cell's_moment_μB": 1, "moment_on_the_guest_μB": 0.76, "highest_filled_orbital": {"eV": -0.11, "percent_on_the_guest": 37}, "lowest_empty_orbital": {"eV": 1.63, "percent_on_the_guest": 48}}, "+2": {"nearest_atoms_Å": {"S": [2.31, 2.31, 2.31], "Se": [2.42]}, "guest_off_its_site_Å": 0.03, "largest_move_of_a_host_atom_Å": 0.11, "the_cell's_moment_μB": 2, "moment_on_the_guest_μB": 1.51, "highest_filled_orbital": {"eV": -0.04, "percent_on_the_guest": 38}, "lowest_empty_orbital": {"eV": 2.99, "percent_on_the_guest": 46}}, "+1": {"nearest_atoms_Å": {"S": [2.35, 2.37, 2.37], "Se": [2.48]}, "guest_off_its_site_Å": 0.22, "largest_move_of_a_host_atom_Å": 0.22, "the_cell's_moment_μB": 3, "moment_on_the_guest_μB": 2.25, "highest_filled_orbital": {"eV": 1.32, "percent_on_the_guest": 47}, "lowest_empty_orbital": {"eV": 3.34, "percent_on_the_guest": 47}}, "0": {"nearest_atoms_Å": {"S": [2.38, 2.39, 2.39], "Se": [2.66]}, "guest_off_its_site_Å": 0.4, "largest_move_of_a_host_atom_Å": 0.27, "the_cell's_moment_μB": 4, "moment_on_the_guest_μB": 2.89, "highest_filled_orbital": {"eV": 1.89, "percent_on_the_guest": 44}, "lowest_empty_orbital": {"eV": 3.76, "percent_on_the_guest": 48}}, "-1": {"nearest_atoms_Å": {"S": [2.43, 2.43, 2.45], "Se": [2.69]}, "guest_off_its_site_Å": 0.45, "largest_move_of_a_host_atom_Å": 0.23, "the_cell's_moment_μB": 5, "moment_on_the_guest_μB": 3.44, "highest_filled_orbital": {"eV": 2.42, "percent_on_the_guest": 53}, "lowest_empty_orbital": {"eV": 4.73, "percent_on_the_guest": 19}}, "-2": {"nearest_atoms_Å": {"S": [2.42, 2.44, 2.49], "Se": [2.7], "Zn": [2.75, 2.77]}, "guest_off_its_site_Å": 0.45, "largest_move_of_a_host_atom_Å": 0.73, "the_cell's_moment_μB": 4, "moment_on_the_guest_μB": 2.94, "highest_filled_orbital": {"eV": 2.46, "percent_on_the_guest": 52}, "lowest_empty_orbital": {"eV": 4.97, "percent_on_the_guest": 30}}}}}, "structure": {"host": {"relaxed_in": "r²SCAN", "relaxed_by": "our DFT code", "cell": {"a": 5.459}, "sites": [["Zn", "4e", 0.2564, 0.2564, 0.2564], ["Se", "1a", 0, 0, 0], ["S", "3c", 0, 0.5, 0.5]], "starting_structure": "an ordered model of a disordered alloy, made by putting other elements into a structure from the Materials Project or the Crystallography Open Database and relaxing it with the learned potential PET-OMat"}, "defect_in_r²SCAN": {"supercell_vectors_Å": [[-5.459, -5.459, 5.459], [-5.459, 5.459, 5.459], [-5.459, 0.0, -10.918]], "the_16_nearest_atoms_from_the_guest_by_charge_Å": {"+2": [["S", 1.31, -1.39, 1.33], ["S", -1.4, 1.32, 1.31], ["S", 1.32, 1.32, -1.39], ["Se", -1.41, -1.4, -1.4], ["Zn", 0.06, 2.71, 2.71], ["Zn", 2.7, 2.72, 0.08], ["Zn", 2.72, 0.07, 2.72], ["Zn", -0.09, 2.7, -2.87], ["Zn", 2.71, -2.87, -0.05], ["Zn", 2.7, -0.08, -2.88], ["Zn", -2.88, 2.71, -0.09], ["Zn", -2.88, -0.07, 2.71], ["Zn", -0.06, -2.87, 2.72], ["Zn", 0.03, -2.85, -2.86], ["Zn", -2.87, -2.85, 0.05], ["Zn", -2.87, 0.06, -2.86]], "+1, not settled": [["S", -1.49, 1.24, 1.37], ["S", 1.42, -1.52, 1.18], ["S", 1.45, 1.13, -1.54], ["Se", -1.31, -1.52, -1.48], ["Zn", 0.11, 2.54, 2.61], ["Zn", 2.77, 2.51, -0.09], ["Zn", 2.77, -0.13, 2.58], ["Zn", -2.82, 2.55, -0.15], ["Zn", 0.04, 2.49, -2.92], ["Zn", -2.84, -0.23, 2.66], ["Zn", 0.07, -2.96, 2.55], ["Zn", -2.76, -0.12, -2.92], ["Zn", -2.76, -2.95, -0.08], ["Zn", 2.77, -2.98, -0.13], ["Zn", 2.78, -0.19, -2.97], ["Zn", 0.09, -2.96, -2.92]], "0": [["S", 1.35, -1.4, 1.34], ["S", -1.41, 1.34, 1.34], ["S", 1.34, 1.34, -1.41], ["Se", -1.43, -1.42, -1.42], ["Zn", 0.0, 2.68, 2.67], ["Zn", 2.68, 0.01, 2.68], ["Zn", 2.68, 2.68, -0.01], ["Zn", 0.0, -2.82, 2.66], ["Zn", -2.82, 2.67, 0.0], ["Zn", 2.67, -2.82, 0.0], ["Zn", 0.0, 2.67, -2.82], ["Zn", -2.83, 0.0, 2.67], ["Zn", 2.67, 0.0, -2.83], ["Zn", -2.82, 0.0, -2.81], ["Zn", -0.01, -2.83, -2.81], ["Zn", -2.82, -2.83, -0.01]], "-1, not settled": [["S", -1.87, 1.18, 0.9], ["S", 1.28, 1.03, -1.77], ["S", 1.31, -1.88, 0.77], ["Zn", 0.26, 1.98, 1.85], ["Se", -1.48, -1.56, -1.69], ["Zn", 2.08, 0.13, 1.84], ["Zn", 2.64, 2.46, -0.47], ["Zn", -3.04, -0.31, 2.24], ["Zn", -0.09, -3.11, 2.19], ["Zn", -0.13, 2.34, -3.15], ["Zn", -3.14, 2.5, -0.51], ["Zn", 2.59, -0.36, -3.19], ["Se", -1.44, -1.61, 3.54], ["S", 1.29, 3.87, 0.84], ["Zn", 2.68, -3.15, -0.6], ["S", 1.27, 1.12, 3.85]]}}}, "notes": {"on all the methods": ["Charges from +4 to −4 were calculated, in a supercell of 48 atoms whose images lie 9.5 Å apart. There, at one mean-value k-point, away from Γ, VASP relaxed 102 defect structures with PBEsol, and then, with r²SCAN, the best at each charge that the defect held. A relaxation stops, often at its first step in the second functional, once it is predicted to gain under 4 meV more in the first or 8 meV in the second (16 after its first step), and that gain is counted. One that runs out of steps may have up to 50 meV left. The size correction (after Kumagai and Oba) uses a static permittivity of 8.8. Of the structures in PBEsol, 44 began from random distortions, at charges of +4, +3, +2, +1, 0, −1 and −2. Where PBEsol left other forms near the best there, the lowest few were relaxed in r²SCAN too. Last, nine in PBEsol began from the best structure of a nearby charge, which led to a lower state at a charge of −2. That stage, with its finds carried to nearby charges, lowered the first supercell's own state by 0.06 eV at −2. Since the first supercell's size can decide between close structures, one more of them, at a charge of −1, was relaxed in r²SCAN in a larger one too. No clearly lower state came of that.", "Only the nearest neighbours are listed, so longer bonds may be left out.", "Every value leaves out spin–orbit coupling, which in r²SCAN narrows the host's gap by 0.05 eV (2%). It is strong in the 5d shell of W, so any level or spin that involves that shell is less sure.", "The host was relaxed with its symmetry kept. On a coarser k-mesh that both codes took, VASP's gap with the supercell's PAW files differs from our DFT code's in HSE06 by −0.020 eV (−0.7%), and in DD-RSH-CAM by −0.018 eV (−0.5%).", "DD-RSH-CAM's share of exact exchange comes from the electronic permittivity in r²SCAN, and wasn't made self-consistent. Fitted to the screening in the random-phase approximation on r²SCAN's bands, its inverse range is 1.28 Å⁻¹.", "The search can still miss a lower structure. In 91 settled defects of a random sample, twelve further random starting structures at each charge that they held lowered the least energy at some Fermi level by over 0.1 eV in 11, in r²SCAN's first supercell. The median of those falls was 0.4 eV (17% of the gap), and the largest 1.9 eV. Counting unstable charges too, 27 of 424 states fell by over 0.1 eV. This record's values include no such further random structures.", "At a charge of −2, the search's last stage replaced its earlier state, for a gain of under 0.5 eV. That earlier state could still be the lower in a larger supercell or a hybrid.", "To scale any error here, 0.1 eV is 3.3% of this crystal's gap in HSE06. The tests and other runs of ours that the methods' notes cite mostly used earlier builds of the programs."], "on r²SCAN": ["At a charge of 0, HSE06's search found another spin lower, by up to 0.38 eV. That may not have been run or counted in r²SCAN, so its energy there may be too high, and a level wrong or missing.", "Aligned by the mean electrostatic potential, HSE06's valence-band top lies 0.42 eV below r²SCAN's, and its conduction-band bottom 0.22 eV above r²SCAN's, whose gap is 2.40 eV with the supercell's settings. Unless it is said below, a deep level stays put while those edges move, so its depth changes by that edge's shift.", "With r²SCAN, VASP also relaxed the states that are stable or nearly so in a larger supercell, of 96 atoms whose images lie 13.4 Å apart, and corrected them likewise. That changed their energies by −0.13 eV at +3, −0.07 eV at +2, 0.00 eV at +1, −0.05 eV at 0, +0.05 eV at −1 and +0.04 eV at −2. The results include those changes, while the structures and the relaxation that follows a capture are the first cell's. Any other charge takes the change of the nearest one that was repeated. Counting from the valence-band top, the first cell alone gave (+2/+1) at 1.48 eV; (+1/0) at 2.25 eV; (0/−1) at 2.61 eV.", "At a charge of +2, with two unpaired electrons and 90% of the atoms' spin on one W, it has 3 S at 2.33 Å and 1 Se at 2.43 Å, where Zn had 3 S at 2.34 Å and 1 Se at 2.42 Å. At a charge of +1, with three unpaired electrons and 90% of the atoms' spin on one W, it has 3 S at 2.37 to 2.40 Å and 1 Se at 2.50 Å, where Zn had 3 S at 2.34 Å and 1 Se at 2.42 Å. At a charge of 0, it has 3 S at 2.36 Å and 1 Se at 2.47 Å, where Zn had 3 S at 2.34 Å and 1 Se at 2.42 Å. At a charge of −1, with three unpaired electrons and 90% of the atoms' spin on one W, it has 3 S at 2.38 to 2.41 Å, 2 Zn at 2.72 to 2.78 Å and 1 Se at 2.73 Å, where Zn had 3 S at 2.34 Å and 1 Se at 2.42 Å, and lies 0.5 Å off the site, and 2 Zn atoms have moved 0.7 Å towards the defect's site.", "These energies put the crystal 8 meV per atom above its competing phases of other formulas, which is within the functional's error, so it is taken as level with them, which narrows the chemical potentials' range or fixes them.", "Of that relaxation, 0.14 eV is the correction for the cell's size, mostly for the ions' polarisation beyond it. The motion and its forces are only those within the cell. By the forces that set off that motion, the phonons' mean energy is 32 meV, and so the Huang–Rhys factor is 17. That makes the band 0.31 eV wide at half its height in the cold, and 0.42 eV at 300 K. The two states' parabolas cross 0.47 eV up, which is the classical barrier to capture without light. Any error in HSE06's gap passes into these energies. Stiff modes rule the phonons' mean energy, so the Huang–Rhys factor is a lower bound. This isn't the light of a transition within W's own d or f shells, which wasn't calculated. In our tests of an earlier version of this method in GaN, emission peaks were 0.15 to 0.9 eV too low, or 4 to 26% of its gap.", "Where W has a partly filled d or f shell, its levels are less sure, since r²SCAN misplaces such a shell. The spin isn't settled, since in the first supercell, with one unpaired electron the charge of +1 lies only about 0.02 eV higher than with three; and with five unpaired electrons the charge of −1 lies only about 0.15 eV higher than with three.", "With the Fermi level at the valence-band top, the formation energy is 14.26 eV at a charge of −3 and 18.76 eV at −4. By these runs those charges are never stable, and in a larger cell the defect may not keep them.", "The size correction reaches 3.4 eV in the first supercell, so the energy at a charge of +4 and +3 is less sure. HSE06 often makes so wide a gap too narrow, by a few tenths of an eV or, in the widest, by over 2 eV, so levels may lie further from one edge or both than is given, and one just inside the true gap may be missed. The edges' error also passes into the formation energies of charged states, and of those with a shallow or localised carrier.", "The chemical potentials rest on energies at 0 K in r²SCAN, by our DFT code, of the elements, the host and any competing phases, each relaxed within its symmetry and searched for lower magnetic states in small cells. Those phases were picked from lists of known and predicted crystals by earlier calculations and learned potentials' estimates, so one may have been missed. Unmeasured cells that seem to be only the host with a little of the guest weren't counted."], "on HSE06": ["Our DFT code then relaxed the perfect cell and twelve of the defect's structures in HSE06, on the same lattice. The perfect cell's atoms hardly moved. The valence-band top and the gap of 3.03 eV are HSE06's by our DFT code for the crystal's own cell, whose atoms were relaxed likewise, but on a k-mesh and with its symmetry kept. That hardly changed the gap.", "At each structure's end our DFT code searched for a lower electronic state, with the net spin free. The atoms were held in that search, so it can miss a state that is lower only once they have moved. At a charge of 0 the state that counts is that search's, with four unpaired electrons, and lies 0.38 eV below the state with two unpaired electrons from which the search began, which is part of its gain on relaxing.", "With r²SCAN, VASP also relaxed the states that are stable or nearly so in a larger supercell, of 96 atoms whose images lie 13.4 Å apart, and corrected them likewise. That changed their energies by −0.13 eV at +3, −0.07 eV at +2, 0.00 eV at +1, −0.05 eV at 0, +0.05 eV at −1 and +0.04 eV at −2. HSE06 wasn't run in that cell, and its energies at those charges are given the same changes. Any other charge takes the change of the nearest one that was repeated.", "As the Fermi level rises through the gap, the defect's charge goes from +2 to +1, then 0, then −1. (+2/+1) lies 1.43 eV above the valence-band top and 1.60 eV below the conduction-band bottom. (+1/0) lies 2.06 eV above the valence-band top and 0.97 eV below the conduction-band bottom. (0/−1) lies 2.96 eV above the valence-band top and 0.08 eV below the conduction-band bottom.", "At a charge of +2, with two unpaired electrons and 73% of the atoms' spin on one W, it has 3 S at 2.31 Å and 1 Se at 2.42 Å, where Zn had 3 S at 2.34 Å and 1 Se at 2.42 Å. At a charge of +1, with three unpaired electrons and 74% of the atoms' spin on one W, it has 3 S at 2.35 to 2.38 Å and 1 Se at 2.48 Å, where Zn had 3 S at 2.34 Å and 1 Se at 2.42 Å. At a charge of 0, with four unpaired electrons and 71% of the atoms' spin on one W, it has 3 S at 2.37 to 2.41 Å and 1 Se at 2.66 Å, where Zn had 3 S at 2.34 Å and 1 Se at 2.42 Å, and lies 0.4 Å off the site. At a charge of −1, with three unpaired electrons and 75% of the atoms' spin on one W, it has 3 S at 2.37 to 2.41 Å, 1 Se at 2.70 Å and 2 Zn at 2.76 to 2.81 Å, where Zn had 3 S at 2.34 Å and 1 Se at 2.42 Å, and lies 0.5 Å off the site, and 2 Zn atoms have moved 0.7 Å towards the defect's site.", "The defect's own relaxation in HSE06 gained 0.02 eV at +4, 0.01 eV at +3, 0.01 eV at +2, 0.02 eV at +1, 0.40 eV at 0, 0.01 eV at −1, 0.02 eV at −2, 0.02 eV at −3 and 0.02 eV at −4.", "At a charge of +2 the defect can capture an electron from the conduction-band bottom, which frees 1.60 eV. The atoms then move, by 3.8 amu^½ Å in mass-weighted distance, and give 0.44 eV to phonons, so the emission peaks at 1.16 eV. Of that relaxation, 0.11 eV is the correction for the cell's size, mostly for the ions' polarisation beyond it. The motion and its forces are only those within the cell. By the forces that set off that motion, the phonons' mean energy is 32 meV, and so the Huang–Rhys factor is 14. That makes the band 0.28 eV wide at half its height in the cold, and 0.38 eV at 300 K. The two states' parabolas cross 0.77 eV up, which is the classical barrier to capture without light. Any error in HSE06's gap passes into these energies. Stiff modes rule the phonons' mean energy, so the Huang–Rhys factor is a lower bound. This isn't the light of a transition within W's own d or f shells, which wasn't calculated. This hybrid's light, as it's calculated here, wasn't checked against measurement.", "Where W has a partly filled d or f shell, its levels are less sure, since its starting structures and spins come from semilocal functionals, and a hybrid too can misplace such a shell.", "The level (0/−1) lies so near the conduction-band bottom that the charge −1 may not be stable. HSE06 often makes so wide a gap too narrow, by a few tenths of an eV or, in the widest, by over 2 eV, so levels may lie further from one edge or both than is given, and one just inside the true gap may be missed."], "on DD-RSH-CAM": ["Our DFT code then relaxed the perfect cell and twelve of the defect's structures in DD-RSH-CAM, on the same lattice. The perfect cell's atoms hardly moved. The valence-band top and the gap of 3.71 eV are DD-RSH-CAM's by our DFT code for the crystal's own cell, whose atoms were relaxed likewise, but on a k-mesh and with its symmetry kept. That widened the gap by 0.01 eV. DD-RSH-CAM's share of exact exchange falls from 100% at short range to 18% at long range, which is the inverse of the crystal's electronic permittivity, and is half way between at 0.4 Å.", "At each structure's end our DFT code searched for a lower electronic state, with the net spin free. The atoms were held in that search, so it can miss a state that is lower only once they have moved. At a charge of 0 the state that counts is that search's, with four unpaired electrons, and lies 0.38 eV below the state with no net spin from which the search began, which is part of its gain on relaxing.", "With r²SCAN, VASP also relaxed the states that are stable or nearly so in a larger supercell, of 96 atoms whose images lie 13.4 Å apart, and corrected them likewise. That changed their energies by −0.13 eV at +3, −0.07 eV at +2, 0.00 eV at +1, −0.05 eV at 0, +0.05 eV at −1 and +0.04 eV at −2. DD-RSH-CAM wasn't run in that cell, and its energies at those charges are given the same changes. Any other charge takes the change of the nearest one that was repeated.", "As the Fermi level rises through the gap, the defect's charge goes from +3 to +2, then +1, then 0, then −1, then −2. (+3/+2) lies 0.03 eV above the valence-band top and 3.67 eV below the conduction-band bottom. (+2/+1) lies 1.72 eV above the valence-band top and 1.99 eV below the conduction-band bottom. (+1/0) lies 2.42 eV above the valence-band top and 1.29 eV below the conduction-band bottom. (0/−1) lies 3.38 eV above the valence-band top and 0.32 eV below the conduction-band bottom. (−1/−2) lies 3.70 eV above the valence-band top and 0.00 eV below the conduction-band bottom.", "That puts (+2/+1) 1.49 eV, (+1/0) 0.82 eV and (0/−1) 0.33 eV below HSE06's conduction-band bottom.", "At a charge of +3, with one unpaired electron and 75% of the atoms' spin on one W, it has 3 S at 2.25 Å and 1 Se at 2.37 Å, where Zn had 3 S at 2.34 Å and 1 Se at 2.42 Å. At a charge of +2, with two unpaired electrons and 76% of the atoms' spin on one W, it has 3 S at 2.31 Å and 1 Se at 2.42 Å, where Zn had 3 S at 2.34 Å and 1 Se at 2.42 Å. At a charge of +1, with three unpaired electrons and 75% of the atoms' spin on one W, it has 3 S at 2.35 to 2.37 Å and 1 Se at 2.48 Å, where Zn had 3 S at 2.34 Å and 1 Se at 2.42 Å. At a charge of 0, with four unpaired electrons and 72% of the atoms' spin on one W, it has 3 S at 2.39 Å and 1 Se at 2.66 Å, where Zn had 3 S at 2.34 Å and 1 Se at 2.42 Å, and lies 0.4 Å off the site. At a charge of −1, with five unpaired electrons and 69% of the atoms' spin on one W, it has 3 S at 2.44 Å and 1 Se at 2.69 Å, where Zn had 3 S at 2.34 Å and 1 Se at 2.42 Å, and lies 0.5 Å off the site.", "The defect's own relaxation in DD-RSH-CAM gained 0.02 eV at +4, 0.03 eV at +3, 0.03 eV at +2, 0.03 eV at +1, 0.40 eV at 0, 0.02 eV at −1, 0.06 eV at −2, 0.06 eV at −3 and 0.06 eV at −4.", "At a charge of +2 the defect can capture an electron from the conduction-band bottom, which frees 1.99 eV. The atoms then move, by 3.9 amu^½ Å in mass-weighted distance, and give 0.46 eV to phonons, so the emission peaks at 1.53 eV. Of that relaxation, 0.12 eV is the correction for the cell's size, mostly for the ions' polarisation beyond it. The motion and its forces are only those within the cell. By the forces that set off that motion, the phonons' mean energy is 33 meV, and so the Huang–Rhys factor is 14. That makes the band 0.29 eV wide at half its height in the cold, and 0.39 eV at 300 K. The two states' parabolas cross 1.3 eV up, which is the classical barrier to capture without light. Any error in DD-RSH-CAM's gap passes into these energies. Stiff modes rule the phonons' mean energy, so the Huang–Rhys factor is a lower bound. This isn't the light of a transition within W's own d or f shells, which wasn't calculated. This hybrid's light, as it's calculated here, wasn't checked against measurement.", "Where W has a partly filled d or f shell, its levels are less sure, since its starting structures and spins come from semilocal functionals, and a hybrid too can misplace such a shell. That near the valence-band top, and at so high a charge, (+3/+2) may not lie in the gap at all, given the error of the correction for the cell's size. That near the conduction-band bottom, and at so high a charge, (−1/−2) may not lie in the gap at all, given the error of the correction for the cell's size."]}, "run_times": ["HSE06 single point, with a search for lower states, in our DFT code, 2 runs (48 atoms): 123 to 485 s each on 8 vCPUs (AMD EPYC, Intel Xeon).", "HSE06 relaxation, with a search for lower states, in our DFT code, 14 runs (48 atoms): 52 to 1,457 s each on 8 vCPUs (AMD EPYC, Intel Xeon).", "HSE06 band edges of the host in our DFT code, 2 runs (8 atoms): 10 s each on 16 vCPUs (Intel Xeon).", "HSE06 relaxation of the host's own cell in our DFT code (8 atoms): 12 s on 8 vCPUs (AMD EPYC).", "DD-RSH-CAM single point, with a search for lower states, in our DFT code, 2 runs (48 atoms): 678 to 736 s each on 8 vCPUs (Intel Xeon).", "DD-RSH-CAM relaxation, with a search for lower states, in our DFT code, 14 runs (48 atoms): 73 to 2,332 s each on 8 vCPUs (AMD EPYC, Intel Xeon).", "DD-RSH-CAM band edges of the host in our DFT code, 2 runs (8 atoms): 15 to 16 s each on 16 vCPUs (AMD EPYC, Intel Xeon).", "DD-RSH-CAM relaxation of the host's own cell in our DFT code (8 atoms): 11 s on 8 vCPUs (AMD EPYC).", "HSE06 single point of a reference in our DFT code, 2 runs (1 to 2 atoms): 14 to 24 s each on 8 vCPUs (AMD EPYC).", "r²SCAN single point, with a search for lower states, in our DFT code, 5 runs (48 atoms): 29 to 224 s each on 8 vCPUs (AMD EPYC, Intel Xeon).", "r²SCAN single point of a reference in our DFT code, 2 runs (1 to 2 atoms): 4 to 8 s each on 8 vCPUs (AMD EPYC, Intel Xeon)."]}